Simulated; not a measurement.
{"formula": "CaRh5Sb2", "space_group": "Immm", "property": "optical response and colour of a metal", "method": {"name": "r²SCAN", "program": "dft", "known_error": "In our tests on 21 metals, its reflectance near 633 nm missed the measured one by 4 percentage points in the median, but by 19 to 28 in copper, TiN and AuAl₂, and in an earlier test by 38 in VN."}, "notes": ["The spectrum is that of independent particles, without local fields or spin–orbit coupling. The free electrons' damping isn't calculated, but taken as 0.1 eV. The transitions between bands are smeared by 0.1 eV, and their lifetimes, which would smooth peaks and dips, are left out.", "A reflectance is a flat surface's at normal incidence, and the colour is that of its mirror reflection in daylight. They and ε are means over polarisations. The film is free-standing and has that mean ε, and the sunlight is AM1.5G. The sphere is far smaller than the wavelength, and a value for a range is a mean over photon energy.", "The lowest plasmon is taken as the first energy at which ε₁ rises through zero with an ε₂ under 2, or under 5 if that zero is sharp. The strongest peak of energy loss can lie far higher. Over 8 eV ε₁ often grazes zero, so the plasmon can be many eV wide, and another zero could have counted. Its energy hasn't been tested against measurement."], "structure": {"cell": {"a": 3.913, "b": 7.231, "c": 10.327}, "sites": [["Ca", "2a", 0, 0, 0], ["Rh", "2d", 0.5, 0, 0.5], ["Rh", "8l", 0, 0.1921, 0.3641], ["Sb", "4j", 0.5, 0, 0.2525]], "relaxed_in": "r²SCAN", "starting_structure": "a guess, made by putting other elements into a known structure and scaling its cell"}, "values": {"unscreened_plasma_energy_of_free_electrons_eV": 3.74, "least_unscreened_plasma_energy_over_polarisations_eV": 3.24, "polarisation_of_plasmon_and_onset": "along b", "lowest_plasmon_eV": 14.2, "interband_onset_eV": null, "reflectance_percent": {"450 nm": 55, "550 nm": 61, "633 nm": 62, "650 nm": 61}, "permittivity_at_633_nm": {"ε1": -6.8, "ε2": 24}, "interband_ε2": {"0.5 eV": 78, "0.75 eV": 42, "1 eV": 29, "1.25 eV": 33, "1.5 eV": 30, "2 eV": 23, "3 eV": 9.8, "5 eV": 6.2}, "plasmonic_quality_−ε1/ε2_at_633_nm": 0.28, "colour_CIELAB": {"L*": 82, "a*": -1, "b*": 5, "C*": 5}, "sunlight_absorbed_by_an_opaque_piece_percent": 38, "daylight_through_a_10_nm_film_percent": 23, "width_of_hyperbolic_range_eV": 0.0, "absorption_of_a_small_sphere_in_water_um2_per_um3": {"400 to 700 nm": 19, "700 to 1350 nm": 4.8}, "mean_interband_ε2_from_800_to_2500_nm": 39}, "ground_state": {"method": "r²SCAN", "program": "dft", "energy_above_hull_meV_per_atom": 123, "magnetic_order": "none"}, "notes_on_the_results": {"notes": ["The free electrons' plasma energy is 3.74 eV (3.8 along a, 4.2 along b and 3.2 along c). The plasmon is given for light polarised along b, where the crystal conducts best. That polarisation's ε₁ first rises through zero at 4.45 eV, but with an ε₂ of 5.8 that is too damped to count as a plasmon. The lowest zero that is sharp, or has little loss, is the plasmon at 14.20 eV.", "For light polarised along b, the ε₂ of the transitions between bands is already over 1 at 0.3 eV, the lowest energy that is looked at, so no onset is given. A clear window, in which it stays under 1 just above the plasmon, is looked for only where the plasmon lies under 5 eV.", "At 633 nm, depending on the polarisation, it reflects 59% along a, 68% along b and 60% along c, a contrast of 9 points.", "The absorption of a small sphere of it in water has no strong, clear peak between 0.5 and 5 eV, but rises to 62 μm² per μm³ by 5 eV. The sphere's plasmon needs ε₁ near −3.5 and a small ε₂.", "From 4.97 eV to 8 eV, the highest that is looked at, ε₁ is negative for one polarisation and positive for another, and that is the widest of several such stretches. But to count as hyperbolic it has to be larger in size than ε₂ in both, and no such range is 0.05 eV wide. Within that stretch it comes nearest at 7.63 eV, where ε is 0.01 + 3.6i along a, −0.61 + 3.9i along b and 0.65 + 4.2i along c."]}, "run_times": {"this_property": ["r²SCAN single point with independent-particle optics (8 atoms, 432 k-points, 216-point k-mesh for the optics, 138 bands, k·p interpolation between the k-points): 84 s on 4 vCPUs (AMD EPYC)."]}}